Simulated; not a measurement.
{"formula": "WO3", "space_group": "P2_1/c", "property": "a calculation that gave no result", "of": {"calculation": "a search for hops corrected by DFT", "settings": {"ion": "O", "by": "vacancy", "directions": 1}}, "method": {"name": "a search for hops corrected by DFT, for the crystal as relaxed in r²SCAN", "program": "UPET 0.3.1, and the DFT code"}, "notes": ["The remaining notes are on the crystal's structure and ground state.", "The gap in r²SCAN is typically 20 to 30% too narrow, by our tests."], "structure": {"cell": {"a": 7.341, "b": 7.554, "c": 10.603, "beta": 133.12}, "sites": [["W", "4e", 0.0331, 0.0301, 0.2807], ["W", "4e", 0.4688, 0.5255, 0.7168], ["O", "4e", 0.0229, 0.2406, 0.7353], ["O", "4e", 0.2134, 0.0106, 0.9951], ["O", "4e", 0.2238, 0.0355, 0.5055], ["O", "4e", 0.2787, 0.5339, 0.2787], ["O", "4e", 0.2801, 0.5336, 0.7807], ["O", "4e", 0.5026, 0.7405, 0.2206]], "relaxed_in": "r²SCAN", "starting_structure": "a measured one from the Crystallography Open Database"}, "ground_state": {"method": "r²SCAN", "program": "dft", "energy_above_hull_meV_per_atom": 0, "magnetic_order": "none"}, "notes_on_the_results": {"notes": ["No barrier is given for O by vacancies, since DFT didn't settle the vacancy in 10 steps from the learned potential's structure. The search ran in the learned potential PET-OMat, in a supercell of 64 atoms that repeats every 10.5 Å, with the crystal's lattice held. The vacancy is made by removing O²⁻, against a uniform background charge. As the potential relaxes it in this supercell, without DFT, the vacancy is lowest at O3. It is as low at O2, 0.49 eV higher at O6, 0.50 eV higher at O1 and 0.76 eV higher at O5. In r²SCAN, O2 is the lowest, and O3 is 0.01 eV higher, O1 is 0.16 eV higher, O6 is 0.36 eV higher, O4 is 0.74 eV higher and O5 is 0.77 eV higher. Energies are counted from the vacancy's lowest form, and the potential's values, in the same supercell, are in brackets. Those come from structures that the potential relaxed and DFT didn't. The vacancy's hops calculated in r²SCAN are one from O3 to O1, of 2.80 Å, with its saddle at 0.63 eV (1.03); one from O2 to O6, of 2.80 Å, at 0.63 eV (1.03); one from O2 to O1, of 2.70 Å, at 0.69 eV (1.07); one from O3 to O6, of 2.71 Å, at 0.71 eV (1.09). DFT's steps broke off before they had settled the form that is 0.36 eV higher and the saddle at 0.69 eV, so each of those energies is only the last step's, and is no result. The potential's own energies, on structures that it relaxed and DFT didn't, give 1.09 eV in this supercell. DFT has no energy for the saddle that limits the path, and each figure that it has comes from a run that broke down, so it is no result. Within one search, any second potential only recalculates the energies, with no atom moved, and its figures aren't given here."]}, "run_times": {"this_calculation": ["The learned potential PET-MAD, relaxations and nudged elastic bands for a vacancy's hops (63 atoms, at least 17 paths, minima and saddles relaxed again with 319 atoms): 27 min on 16 vCPUs (Intel Xeon).", "The learned potential PET-OMat, relaxations and nudged elastic bands for a vacancy's hops (63 atoms, at least 27 paths, minima and saddles relaxed again with 319 atoms): 46 min on 16 vCPUs (Intel Xeon).", "The learned potential PET-OMat, finite-difference Hessian to precondition DFT's steps, 10 runs (63 atoms): 32 to 51 s each on 4 vCPUs, summing to 6.9 min.", "r²SCAN single point, 109 runs (63 atoms, 1 k-point, charged cell): 11 to 20 s each on 4 vCPUs, summing to 27 min.", "Together these used 22 vCPU-hours."]}}